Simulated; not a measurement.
{"formula": "BaLa2Ti3O10", "space_group": "Cmcm", "property": "spin–orbit splittings at the band edges", "method": {"name": "r²SCAN with spin–orbit coupling", "program": "dft", "known_error": "In our tests on 11 semiconductors with no atom heavier than tellurium, r²SCAN's split-off energies were typically 5% under the measured ones (in Carrier and Wei, arXiv:cond-mat/0403409), while its gaps are usually too narrow, and its spin splittings have had only one test against measurement (Sakano et al., arXiv:1205.3005)."}, "notes": ["The bands, and so the gap, were made self-consistent with spin–orbit coupling, with no atom moved.", "The crystal has an inversion, which with time reversal keeps every level twofold, so no band's spins are split.", "Coordinates of k are in the reciprocal axes of the conventional cell.", "The remaining notes are on the crystal's structure and ground state.", "The gap in r²SCAN is typically 20 to 30% too narrow, by our tests."], "structure": {"cell": {"a": 3.914, "b": 28.368, "c": 7.679}, "sites": [["Ba", "4c", 0, 0.2589, 0.25], ["La", "4c", 0, 0.4266, 0.25], ["La", "4c", 0, 0.579, 0.25], ["Ti", "4a", 0, 0, 0], ["Ti", "8f", 0, 0.1474, 0.5039], ["O", "4b", 0, 0.5, 0], ["O", "4c", 0, 0.1456, 0.25], ["O", "4c", 0, 0.875, 0.25], ["O", "4c", 0, 0.9865, 0.25], ["O", "8f", 0, 0.0669, 0.0424], ["O", "8f", 0, 0.2081, 0.5433], ["O", "8f", 0, 0.367, 0.0064]], "relaxed_in": "r²SCAN", "starting_structure": "a calculated one from the Materials Project"}, "values": {"r²SCAN_gap_without_the_coupling_eV": 2.53, "r²SCAN_gap_with_the_coupling_eV": 2.53, "valence_top_at": "near k = (0.5, 0, 0)", "conduction_bottom_at": "Γ", "valence_spin_splitting_meV": 0, "valence_spin_splitting_coefficient_α_eV_Å": 0, "conduction_spin_splitting_meV": 0, "conduction_spin_splitting_coefficient_α_eV_Å": 0}, "measured": ["Measured on BaLa2Ti3O10 (C222): band gap 3.33 eV (powder, diffuse reflectance)."], "ground_state": {"method": "r²SCAN", "program": "dft", "energy_above_hull_meV_per_atom": 0, "magnetic_order": "none"}, "notes_on_the_results": {"notes": ["Without the coupling, neither edge is a threefold level that lies clear of the other bands, so no split-off energy is given."]}, "run_times": {"this_property": ["r²SCAN+SOC single point with band energies (32 atoms, 36 k-points, with a search for the band edges over many further k-points): 17 min on 16 vCPUs (AMD EPYC)."]}}